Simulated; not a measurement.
{"formula": "CaYGa", "space_group": "P6_3/mmc", "property": "orbital make-up of the electronic states", "method": {"name": "r²SCAN, with Löwdin's projections of the states", "program": "our DFT code", "known_error": "In our tests on 61 crystals, our DFT code and VASP agreed within 0.05 eV on a centre and 1 point on a share nine times in ten, but another choice of orbitals often changes a share by 10 to 60% of itself, and typically moves a centre by 0.1 eV, or by 0.3 for an early metal's d and 0.7 for a metal's p."}, "notes": ["Our DFT code projects the states on free atoms' orbitals, made orthogonal by Löwdin's method, and our own script averages over energy, so counts and shares are approximate.", "A shell's centre is the mean energy of the middle 80% of its filled states, over all its element's atoms, and its marks are the means around their 10% and 90% points. Its count includes its share of the bonds, so a formally empty shell has one too.", "Energies are from the Fermi level, and states are counted down to −17 eV. A shell may have gaps between its marks, so its centre is a mean and needn't be a level. Weight in a distant band can pull a mark far out, and the centre too.", "Densities of states are of both spins, and are converged to about 5%, except beside narrow peaks and in dips. Those at the Fermi level are averaged over about 0.1 eV, so beside a steep edge they take in its tail.", "The rest of the states lies in shells that aren't named, such as most elements' outer s, or in no orbital, as between the atoms. Most metals' empty p shells aren't projected on, so their neighbours' counts and shares take in part of that weight.", "The empty d shell of Ca is projected on for the shares, and not for the counts.", "The d shells of Ca and Y are wide enough to take in part of the neighbours' states, so their weight in the filled states and at the Fermi level can be too high."], "structure": {"cell": {"a": 5.173, "c": 6.741}, "sites": [["Ca", "2a", 0, 0, 0], ["Y", "2c", "1/3", "2/3", 0.25], ["Ga", "2d", "1/3", "2/3", 0.75]], "relaxed_in": "r²SCAN", "starting_structure": "a calculated one from the Alexandria database"}, "values": {"filled_shells": {"Y 4d": {"electrons_per_atom": 2.2, "centre_eV": -1.54, "lower_mark_eV": -4.9, "upper_mark_eV": -0.6}, "Ga 4s": {"electrons_per_atom": 1.3, "centre_eV": -6.03, "lower_mark_eV": -6.7, "upper_mark_eV": -4.7}, "Ga 4p": {"electrons_per_atom": 3.0, "centre_eV": -1.45, "lower_mark_eV": -2.7, "upper_mark_eV": -0.6}}, "states_at_the_fermi_level_per_eV_per_atom": 0.12, "mean_states_per_eV_per_atom_in_ranges_from_the_fermi_level": {"−1.5 to 0 eV": 0.81, "−0.3 to 0 eV": 0.17, "0 to 0.3 eV": 0.17, "0 to 1.5 eV": 0.85}, "shares_at_the_fermi_level_percent": {"Y 4d": 41, "Ca 3d": 28, "Ga 4p": 22, "the rest": 9}, "states_at_the_fermi_level_per_eV_per_atom_of_its_element": {"Ca 3d": 0.1, "Y 4d": 0.15, "Ga 4s": 0.002, "Ga 4p": 0.083}}, "ground_state": {"method": "r²SCAN", "program": "our DFT code", "energy_above_hull_meV_per_atom": 34, "magnetic_order": "none"}, "notes_on_the_results": {"notes": ["Within 1.5 eV of the Fermi level the density of states, per eV and atom and averaged over about 0.1 eV, is highest (1.62) at −0.75 eV. It stays above half of that from −1.43 to −0.58 eV. Within 1.5 eV of the Fermi level it is lowest (0.11) at −0.05 eV.", "The remaining notes are on the crystal's structure and ground state.", "Another structure of this formula, one from Alexandria in space group Pnma, lies 13 meV per atom below the crystal."]}, "run_times": {"this_property": ["Our DFT code, r²SCAN single point with density of states, 2 runs (6 atoms, 384 k-points, 2,250-point k-mesh for the density of states): 19 to 20 s each on 4 vCPUs (AMD EPYC).", "Of these, the runs added for the analysis of the shells (methods run: r²SCAN) used 76 vCPU-seconds.", "Of these, the runs added for the analysis of the Fermi level (methods run: r²SCAN) used 80 vCPU-seconds.", "A calculation may also rest on runs that weren't added for it."]}}